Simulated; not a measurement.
{"formula": "PbZrO3", "space_group": "Pba2", "property": "band gap", "method": {"name": "HSE06, without phonons or spin–orbit coupling, but for the values that name the coupling", "program": "dft", "known_error": "In our tests on 56 compounds of Tl, Pb or Bi, HSE06 without spin–orbit coupling missed the measured gap by 0.5 eV on average, and was usually too wide."}, "notes": ["The change that spin–orbit coupling makes to the gap is from HSE06 made self-consistent with it.", "In our tests on 16 gaps under 4 eV, HSE06 with the coupling was 0.2 eV narrower than measured on average, and it can be 1 eV narrower in an ionic crystal.", "Coordinates of k are in the reciprocal axes of the conventional cell."], "values": {"band_gap_eV": 4.1, "gap_type": "direct", "valence_top_at": "zone-boundary point k = (0.5, 0, 0)", "conduction_bottom_at": "zone-boundary point k = (0.5, 0, 0)", "least_direct_gap_eV": 4.1, "band_gap_with_spin_orbit_eV": 3.84, "least_direct_gap_with_spin_orbit_eV": 3.84}, "structure": {"cell": {"a": 5.948, "b": 11.8, "c": 4.185}, "sites": [["Pb", "4c", 0.1912, 0.1344, 0], ["Zr", "4c", 0.2386, 0.3781, 0.4515], ["O", "2a", 0, 0, 0.3893], ["O", "2b", 0, 0.5, 0.4171], ["O", "4c", 0.0307, 0.2394, 0.4129], ["O", "4c", 0.2162, 0.8655, 0.9325]], "relaxed_in": "r²SCAN", "starting_structure": "a calculated one from the Materials Project"}, "ground_state": {"method": "r²SCAN", "program": "dft", "energy_above_hull_meV_per_atom": 37, "band_gap_eV": 3.51, "band_gap_with_spin_orbit_eV": 3.22, "magnetic_order": "none"}, "notes_on_the_results": {"notes": ["The remaining notes are on the crystal's structure and ground state.", "The crystal's relaxation began in space group Pba2 with 40 atoms in the primitive cell, and ended within 0.03 Å of a smaller cell in that group."]}, "run_times": {"this_property": ["HSE06 single point with band energies, 2 runs (20 atoms): 26 s (18 k-points, bands at 3 k-points) and 38 s (30 k-points, bands at 6 k-points) on 16 vCPUs (AMD EPYC).", "HSE06+SOC single point with band energies (20 atoms, 18 k-points, bands at 3 k-points): 2.2 min on 32 vCPUs (AMD EPYC).", "Together these used 89 vCPU-minutes."]}}